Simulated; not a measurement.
{"formula": "Nb5Sb4", "space_group": "I4/m", "property": "core-level shift in X-ray photoemission", "of": {"line": "Nb 3d", "reference": "niobium, in space group 229"}, "method": {"name": "r²SCAN without spin–orbit coupling, with a core electron lifted to the Fermi level on one atom in a supercell of 27 atoms, and the valence electrons relaxed (ΔSCF). Our own script subtracts the reference crystal's result", "program": "VASP 6.6.1", "known_error": "In our tests on 43 lines of metals it missed the measured shifts by 0.3 eV on average, and Pd's and Pt's in intermetallics were about 0.6 too high."}, "notes": ["The sites of Nb are numbered as the structure lists them, and a value without a site is the mean over its atoms.", "A positive shift is a higher binding energy than the reference's. The initial-state part is from the level's depth in the ground state, and the screening part is positive where the hole is screened less well than in the reference. Satellites, vibrations and surfaces are left out.", "The level's depth is from the crystal's own cell, and the screening part from two runs of the supercell with the same settings, with the hole and without. There the hole's atom is a species of its own, and the others may have softer PAW files.", "The reference was calculated at its measured structure."], "caution": "The crystal's structure or ground state is in some doubt; see the notes after the results.", "values": {"binding_energy_from_the_fermi_level_eV": 203.05, "binding_energy_shift_eV": 0.75, "initial_state_part_eV": 0.82, "screening_part_eV": -0.07, "binding_energy_from_the_fermi_level_by_site_eV": {"Nb1": 203.02, "Nb2": 203.06}, "binding_energy_shift_by_site_eV": {"Nb1": 0.72, "Nb2": 0.76}, "initial_state_part_by_site_eV": {"Nb1": 0.64, "Nb2": 0.87}, "screening_part_by_site_eV": {"Nb1": 0.08, "Nb2": -0.11}, "counted_from": "the Fermi level", "reference_counted_from": "the Fermi level"}, "structure": {"cell": {"a": 10.386, "c": 3.581}, "sites": [["Nb", "2a", 0, 0, 0], ["Nb", "8h", 0.3114, 0.3734, 0], ["Sb", "8h", 0.0543, 0.2914, 0]], "relaxed_in": "r²SCAN", "starting_structure": "a measured one from the Crystallography Open Database"}, "ground_state": {"method": "r²SCAN", "program": "our DFT code", "energy_above_hull_meV_per_atom": 0, "magnetic_order": "none"}, "notes_on_the_results": {"notes": ["The remaining notes are on the crystal's structure and ground state.", "Learned potentials relaxed some other structures of this formula and put them higher, and DFT didn't calculate them, so one may still be lower."]}, "run_times": {"this_property": ["VASP, r²SCAN ground state with its core levels, 2 runs: 19 s (1 atom, 23×23×23 k-mesh) and 4.5 min (9 atoms, 648 k-points) on 16 vCPUs (AMD EPYC).", "VASP, r²SCAN ΔSCF core-level binding energy from a ground state and a core-hole run, 3 runs (27 atoms): from 6.3 min to 8.5 min (both of those: 45 k-points) on 16 vCPUs (AMD EPYC), summing to 22 min.", "Together these used 7.2 vCPU-hours.", "Its runs, timed or not, include those on its reference."]}}